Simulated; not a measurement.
{"material": "amorphous Zr₇₂Lu₁₅Si₁₃ oxide", "family": "amorphous high-κ oxides", "design": {"base": "Zr", "second": "Si", "second_percent": 13, "third": "Lu", "third_percent": 15, "fourth": null, "fourth_percent": 0, "nitrogen": 0}, "nominal_atomic_percent": {"Lu": 5.13, "O": 65.81, "Si": 4.44, "Zr": 24.62}, "method": "One cell of this glass, which learned potentials quenched from the melt and DFT then relaxed. One cell's values scatter about the glass's. Springs kept the hot anions from pairing. So fast a quench leaves more disorder than a real glass has, and the composition may really crystallise or unmix. VASP then calculated the cells in r²SCAN+rVV10 at one k-point, without spin. A cell counts as relaxed if no force is over 0.15 eV/Å. A learned potential proposes how the ions follow a strain or a field, and directions in which it slides are pinned. That can leave one cell's modulus a fifth too high. The moduli are Voigt's averages, an upper bound. Neighbours are counted within 1.32 times the cation's usual distance to its three nearest anions, and their means are over the cations. The mean bond length averages each kind of bond's median. The formation energy is from the elements' crystals and molecules, whose runs had their own cutoff and k-meshes, with no correction. The electrons' responses are plain r²SCAN's. The spectrum is of independent electrons on a finer mesh, with the empty bands raised by HSE06's shift. Tauc's line is fitted where α is 30,000 to 200,000 per cm, and no gap is given where it ends well below the cells' lowest transitions. The index is at 633 nm, from ε∞ in a finite field, with that spectrum's dispersion.", "check_against_measurements": {"summary": "Against measurements on dense films and bulk glasses of oxides and oxynitrides, this method's mean error, and its root-mean-square error in a change, were: density 1% low and 5% (45 cases); Young's modulus 18% low and 21% (29 cases); index 1% high and 3% (34 cases); dielectric constant κ 3% low and 37% (76 cases); Tauc gap 13% low and 23% (31 cases, and 1 with no value). Over amorphous materials of all sorts, they were 1% high and 2% for 50 bond lengths, and 1% high and 13% for 53 coordination numbers. No formation energy or thermal conductivity was compared.", "properties": {"density": {"bar": "met", "least_change_taken_as_resolved": "12%"}, "Young's modulus": {"bar": "missed, with an error in a change of 21% (23% among films), against a bar of 11% and 64% for predicting no change", "least_change_taken_as_resolved": "26%"}, "refractive index": {"bar": "missed, with an error in a change of 4.1% among films, against a bar of 3.5% and 19% for predicting no change", "least_change_taken_as_resolved": "7%"}, "dielectric constant κ": {"bar": "missed, with an error in a change of 37% (45% among films), against a bar of 15% and 90% for predicting no change", "least_change_taken_as_resolved": "57%"}, "Tauc gap": {"bar": "missed, with an error in a change of 23%, against a bar of 9% and 39% for predicting no change", "least_change_taken_as_resolved": "26%"}, "mean bond length": {"bar": "missed, with an error in a change of 2.7% among films, against a bar of 2% and 22% for predicting no change", "least_change_taken_as_resolved": "4%"}, "mean coordination number": {"bar": "missed, with an error in a change of 13% (15% among films), against a bar of 10% and 69% for predicting no change", "least_change_taken_as_resolved": "17%"}}}, "known_limit": "In the comparison with measurements, five of nine films with much La or Zr had a calculated κ of 1.6 to 1.8 times the measured one, though two of LaLuO₃ had a third too little. So a rise in κ that comes from adding either may not be real.", "atoms_in_the_cell": {"Lu": 4, "O": 66, "Si": 5, "Zr": 25}, "density_g_per_cm3": 5.314, "youngs_modulus_gpa": 122.729, "mean_coordination": 5.912, "mean_bond_length_angstrom": 2.091, "formation_energy_ev_per_atom": -3.555, "static_dielectric_constant": 16.704, "refractive_index": 2.037, "tauc_gap_ev": 5.224, "bulk_modulus_gpa": 105.632, "shear_modulus_gpa": 46.974, "electronic_dielectric_constant": 4.021, "hse06_gap_between_levels_at_gamma_ev": 5.193, "failures": [], "structure_from_the_learned_potential": {"cubic_cell_side_angstrom": 10.949, "positions_angstrom": {"Lu": [[2.722, 6.977, 8.0], [7.504, 2.324, 10.867], [8.467, 2.663, 7.546], [6.08, 7.611, 7.914]], "O": [[6.691, 2.539, 8.825], [4.977, 4.61, 3.596], [9.531, 9.688, 9.336], [0.721, 5.182, 0.806], [1.723, 8.666, 8.982], [4.389, 9.537, 0.316], [6.081, 7.733, 3.065], [2.224, 9.79, 1.996], [5.909, 9.645, 8.595], [1.588, 0.192, 4.636], [7.101, 5.506, 8.459], [4.755, 0.549, 1.997], [5.962, 10.434, 4.529], [6.675, 2.612, 1.956], [2.513, 4.671, 2.421], [2.438, 1.377, 0.826], [1.416, 8.529, 5.517], [0.188, 7.801, 3.377], [8.799, 0.487, 0.298], [3.053, 4.37, 4.971], [1.325, 2.573, 9.493], [3.435, 6.798, 3.925], [9.038, 8.112, 1.621], [0.44, 0.286, 10.501], [8.052, 4.142, 6.072], [8.962, 3.942, 10.367], [5.98, 2.549, 5.052], [9.143, 6.596, 4.896], [9.668, 1.346, 8.879], [3.607, 7.366, 10.536], [6.679, 9.831, 1.301], [4.184, 0.757, 7.004], [9.878, 5.465, 2.614], [9.766, 2.914, 3.42], [10.463, 10.791, 2.626], [9.852, 6.434, 10.096], [1.535, 5.818, 9.514], [7.342, 6.21, 1.316], [4.694, 5.925, 1.336], [0.304, 8.526, 0.178], [3.579, 9.545, 4.294], [6.598, 7.456, 10.138], [5.83, 0.788, 10.492], [1.933, 2.996, 6.565], [0.485, 4.504, 4.717], [8.488, 8.933, 3.924], [9.895, 10.285, 5.507], [1.424, 0.157, 7.421], [4.964, 3.794, 6.98], [10.113, 1.969, 6.081], [2.029, 7.31, 1.556], [1.229, 2.121, 3.155], [7.41, 0.728, 7.008], [6.927, 8.717, 6.169], [10.23, 7.764, 7.232], [7.435, 5.002, 3.667], [1.656, 5.763, 6.72], [3.942, 1.617, 4.064], [3.78, 4.162, 10.227], [3.997, 8.529, 6.717], [4.578, 6.142, 8.373], [0.121, 2.754, 0.659], [6.43, 4.293, 10.82], [5.74, 6.525, 5.763], [10.407, 3.799, 7.999], [8.079, 0.608, 3.652]], "Si": [[1.161, 1.708, 10.894], [9.813, 0.168, 10.003], [1.652, 4.477, 5.843], [3.469, 5.204, 3.613], [5.425, 10.717, 0.735]], "Zr": [[5.254, 8.42, 4.891], [10.688, 8.095, 9.11], [0.428, 3.826, 2.409], [8.059, 7.075, 3.159], [10.306, 8.291, 5.326], [3.965, 2.404, 5.886], [2.657, 0.683, 2.784], [10.616, 1.059, 4.213], [7.916, 5.753, 10.251], [2.14, 8.326, 3.455], [8.72, 10.116, 2.128], [5.308, 4.38, 8.964], [10.947, 4.354, 9.823], [6.208, 4.629, 1.934], [0.5, 1.864, 7.639], [2.583, 10.048, 6.184], [9.357, 4.557, 4.589], [2.818, 5.561, 0.295], [7.806, 10.374, 5.48], [10.835, 7.014, 1.47], [2.305, 8.863, 0.087], [6.206, 4.666, 5.434], [5.535, 7.731, 0.784], [6.042, 1.286, 3.501], [5.837, 0.522, 8.303]]}}, "structure_relaxed_by_dft": {"cubic_cell_side_angstrom": 10.928, "positions_angstrom": {"Lu": [[2.722, 6.971, 7.982], [7.508, 2.31, 10.854], [8.448, 2.698, 7.562], [6.08, 7.599, 7.886]], "O": [[6.649, 2.549, 8.817], [4.972, 4.599, 3.597], [9.499, 9.661, 9.316], [0.726, 5.166, 0.804], [1.713, 8.66, 8.954], [4.385, 9.517, 0.316], [6.066, 7.713, 3.052], [2.212, 9.775, 1.995], [5.842, 9.638, 8.584], [1.591, 0.216, 4.638], [7.097, 5.469, 8.438], [4.759, 0.535, 2.006], [5.964, 10.419, 4.521], [6.687, 2.596, 1.962], [2.514, 4.668, 2.423], [2.465, 1.358, 0.798], [1.404, 8.517, 5.51], [0.173, 7.781, 3.366], [8.796, 0.475, 0.31], [3.051, 4.398, 4.979], [1.342, 2.549, 9.443], [3.437, 6.805, 3.918], [9.017, 8.093, 1.621], [0.452, 0.268, 10.475], [8.024, 4.156, 6.072], [8.95, 3.915, 10.299], [5.962, 2.547, 5.06], [9.143, 6.556, 4.886], [9.655, 1.344, 8.869], [3.604, 7.35, 10.515], [6.68, 9.81, 1.294], [4.159, 0.749, 6.97], [9.846, 5.452, 2.6], [9.742, 2.902, 3.383], [10.457, 10.758, 2.61], [9.842, 6.415, 10.114], [1.532, 5.812, 9.499], [7.333, 6.187, 1.322], [4.685, 5.899, 1.344], [0.304, 8.514, 0.176], [3.57, 9.549, 4.281], [6.588, 7.427, 10.121], [5.822, 0.791, 10.478], [1.906, 2.987, 6.525], [0.488, 4.491, 4.678], [8.478, 8.908, 3.935], [9.888, 10.275, 5.501], [1.419, 0.155, 7.427], [4.927, 3.782, 6.974], [10.061, 1.997, 6.049], [2.025, 7.297, 1.557], [1.226, 2.117, 3.132], [7.385, 0.736, 7.019], [6.923, 8.722, 6.167], [10.166, 7.751, 7.23], [7.418, 4.98, 3.672], [1.605, 5.755, 6.719], [3.942, 1.671, 4.023], [3.769, 4.129, 10.227], [3.987, 8.509, 6.698], [4.573, 6.117, 8.356], [0.141, 2.743, 0.635], [6.421, 4.288, 10.808], [5.738, 6.53, 5.753], [10.411, 3.802, 7.968], [8.09, 0.612, 3.662]], "Si": [[1.181, 1.695, 10.851], [9.802, 0.158, 9.986], [1.632, 4.475, 5.826], [3.472, 5.211, 3.608], [5.42, 10.693, 0.736]], "Zr": [[5.243, 8.418, 4.873], [10.671, 8.076, 9.098], [0.43, 3.819, 2.399], [8.054, 7.047, 3.16], [10.28, 8.264, 5.319], [3.933, 2.407, 5.866], [2.667, 0.69, 2.772], [10.581, 1.054, 4.189], [7.904, 5.738, 10.239], [2.124, 8.316, 3.449], [8.702, 10.086, 2.131], [5.296, 4.353, 8.956], [0.017, 4.34, 9.8], [6.203, 4.605, 1.942], [0.488, 1.856, 7.599], [2.581, 10.04, 6.18], [9.333, 4.522, 4.583], [2.822, 5.547, 0.309], [7.808, 10.377, 5.492], [10.811, 6.995, 1.457], [2.306, 8.859, 0.089], [6.181, 4.66, 5.442], [5.526, 7.715, 0.795], [6.037, 1.292, 3.501], [5.793, 0.539, 8.291]]}}, "run_times": ["melt and quench on the learned potential PET-MAD-S 1.6 (with VASP's single points, to correct its pressure), 6 runs (97 to 102 atoms): 4,514 to 10,082 s each on 4 vCPUs (AMD EPYC, Intel Xeon).", "r²SCAN+rVV10 relaxation in VASP, 6 runs (97 to 102 atoms): 947 to 2,059 s each on 16 vCPUs (AMD EPYC, Intel Xeon).", "r²SCAN response to a field in VASP, 4 runs (97 to 102 atoms): 1,706 to 4,691 s each on 16 vCPUs (AMD EPYC, Intel Xeon).", "r²SCAN+rVV10 force constants in VASP, 4 runs (97 to 102 atoms): 717 to 924 s each on 16 vCPUs (AMD EPYC).", "r²SCAN+rVV10 elastic constants in VASP, 6 runs (97 to 102 atoms): 918 to 2,754 s each on 16 vCPUs (AMD EPYC, Intel Xeon).", "HSE06 levels in VASP, 4 runs (97 to 102 atoms): 320 to 583 s each on 16 vCPUs (AMD EPYC).", "r²SCAN optical spectrum in VASP, 4 runs (97 to 102 atoms): 659 to 1,266 s each on 16 vCPUs (AMD EPYC, Intel Xeon)."]}